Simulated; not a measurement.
{"defect": "P in place of Si", "passivant": "H", "place": "2.2 Å into the 4H-SiC from interface 1, 4H-SiC(11-20) under nitrided SiO₂", "stack": "nitrided SiO₂ on 4H-SiC(11-20)", "series": ["H beside an impurity on one Si site of 4H-SiC (at Si141) in a stack of nitrided SiO₂ on 4H-SiC(11-20), by the impurity"], "model": "The clean cell has 251 atoms and is 10.7 × 10.1 Å in the plane. It repeats 15 Å of 4H-SiC and 12 Å of amorphous SiO₂, with no vacuum. In the plane the 4H-SiC has r²SCAN's lattice constant (a = 3.078 Å). The film is one small, fully bonded network of about 2.3 g/cm³, which stands in for the glass. Each face has seven Si–O and one C–Si bonds to the film, with six threefold N atoms in place of C. The cell is one of 48 networks that were annealed by switching bonds under a model of springs, with four H atoms on chosen sorts of site. The learned potential PET-MAD relaxed the lowest, and r²SCAN chose among eight for a low energy, a clean gap, a small field in the channel and a usual density. The cell was aged until 47 anneals and pushes with PET-MAD proposed nothing that r²SCAN put 0.01 eV lower. r²SCAN then relaxed its atoms and its period. A real interface has many local structures, and this is only one.", "method": "Plane-wave PAW DFT in our DFT code, with waves that fade out about a cutoff of 510 eV and end at 561, the one k-point (¼, ¼, ¼) and 0.01 eV of Gaussian smearing. The meta-GGA r²SCAN and the screened hybrid HSE06 each relaxed all the atoms, at a fixed lattice. The learned potential PET-MAD, which knows no charge, relaxed 54 starts of the bare defect and 100 with the passivant, and proposed their forms. Rough neutral single points, and then the relaxed states' orbitals, suggested which charges could be stable with the Fermi level between about -1.6 and 4.7 eV on HSE06's scale below. No charge past ±4 was tried, nor past ±2 in a cell that differs from the clean one only by an O atom or an added H. r²SCAN relaxed the likeliest forms, and any that were built by rule, with the charge +3, +2, +1, 0 or −1 when bare and +2, +1 or 0 with the passivant. In each charge that the bare defect or the passivated one held, it also relaxed any new form among the lowest two that another learned potential found from those forms and 32 or more distortions. For the bare and the passivated defect that search had two rounds, whose starts and forms are counted together, repeats included. The second had more and other distortions, and handed up to twice as many forms to r²SCAN. Since the first binding energies suggested that the two cells had settled differently, each was then also started from the other's stable states, with the passivant taken out or put in as ions. HSE06 relaxed the lowest of them, and further starts. Each charge's lowest state was then solved again with a free spin and a search for lower electronic states. A charge counts only if it stays at the defect, and its periodic images are removed by this study's own solution of Komsa and Pasquarello's model for layered dielectrics. The single points are only of the charges that HSE06 holds. So small a cell can't show a shallow level. A layer's band edges are calculated apart, in the same functional on a k-mesh, and lined up by the potential at its inner atoms. They are the bulk material's, and lack a thin layer's confinement, though a monolayer's are those of the lone sheet. A crystal's have r²SCAN's shift from spin–orbit coupling, which nothing else has, and a glass's lie in the tails of its bands. No energy has vibrations or temperature.", "known_errors": "Against 10 measured activation energies of H₂'s reaction with dangling bonds and of the H's loss, with zero-point terms, HSE06 was 0.35 eV off on average (16% of their size). That missed our marks, but beat predicting no change between like cases. The others' mean misses were: HISS 0.36 eV (17%), r²SCAN 0.39 eV (18%). At the Si and Ge of a channel, its barriers counted from H₂ in the gas were on average 0.33 eV too low (21%), and its energies to free an H atom 0.48 eV too high (18%). Some of the measured barriers count from H₂ dissolved in the oxide, which could move that first error by 0.1 eV (6%) either way. Those are all in Si, SiGe, SiC or SiO₂, and no other material's, passivant's or step's energy was checked. r²SCAN's anharmonic X–H stretches were on average 2.6% from 12 measured ones, some of them on free surfaces. That failed our check, as it did no better between like cases than predicting no change. Against 10 measured levels of dangling bonds at Si and SiC under SiO₂, HSE06 was 0.58 eV off on average (28% of the gap). That failed our check, as it did no better between like cases than predicting no change. On Si its +1/0 levels were on average 0.31 eV too low (28%), and its 0/−1 levels 0.13 eV too high (12%). On SiC those of a C adatom over a second-layer C, which may not be the measured centre, were 2.01 eV too high (62%). On the hollow site, which was tried afterwards, its +1/0 level was 0.43 eV too low (13%), and its 0/−1 level 0.92 eV too high (28%). Against 46 measured levels of main-group defects in bulk crystals, placed in the middle of such stacks' channels, HSE06 gave a value for 43, and was 0.13 eV off on average (7% of the gap). That missed our marks, but beat predicting no change between like cases. Against 24 measured levels of transition metals placed likewise, HSE06 was 0.18 eV off on average (13% of the gap). That passed our check. Against 9 measured levels in insulators, which are less surely assigned, HSE06 gave a value for 7, and was 0.54 eV off on average (8% of the insulator's calculated gap), mostly too low. That missed our marks, but beat predicting no change between like cases. Against 36 measured valence offsets at insulators, HSE06 was 0.73 eV off on average (36% of their size), mostly too low. That missed our marks, but beat predicting no change between like cases. HSE06's isotropic hyperfine couplings were a median of 22% from 9 measured ones. That missed our marks, but beat predicting no change between like cases. A 4×4 k-mesh moved r²SCAN's formation energies of seven defects by up to 0.03 eV (about 1%) in a stack on Si that is 12 Å wide, and a Si vacancy's by 0.18 eV (about 5%) in one of 11 Å. The search for forms had one round unless the method says two, and it can miss a lower one, above all in a glass. After one round, a harder search put some charge over 0.1 eV lower in r²SCAN in 18 of 70 random defects, by 0.55 eV on average (19% of those formation energies) and up to 1.3. After two, a third round did so in 8 of 50 others, by 0.47 eV on average (23% of those formation energies) and up to 1.0. A state with fewer than two unpaired electrons had our DFT code's light search for lower electronic states, and its standard one lowered none of 180 such states. In 139 defects, VASP's r²SCAN levels on the same structures differed by 0.02 eV on average (0.8% of the first layer's HSE06 gap). In 73 cases drawn at random, a wider search from another seed found a passivated form over 0.1 eV lower in r²SCAN for 21, by up to 3.44 eV (74% of its binding energy). In 69 cases, VASP's r²SCAN binding energy on the same structures differed by 0.03 eV on average (0.5%).", "notes": ["The lone interstitial: In HSE06's charge +1 it brings the new bond C82–H252. In HSE06's charge −1 it brings the new bonds Si69–H252, Si83–H252, Si95–H252 and Si101–H252.", "Bare: At a level outside the gap of 4H-SiC, one of the two charges would in time give its carrier to those bands. It stays at the defect here, since this thin cell's gap is wider or its own atoms hold it.", "With the passivant: In charge +2 it lies 1.1 Å into the 4H-SiC from interface 1, 4H-SiC(11-20) under nitrided SiO₂.", "With the passivant: In charge +1 it lies 1.1 Å into the 4H-SiC from interface 1, 4H-SiC(11-20) under nitrided SiO₂.", "With the passivant: In charge 0 it lies 1.1 Å into the 4H-SiC from interface 1, 4H-SiC(11-20) under nitrided SiO₂."], "conventions": "Edges, levels and orbitals count from each functional's own valence edge of 4H-SiC, where that layer comes nearest to the bare defect, though a lone interstitial inside that layer counts from the edge at its own place. A built-in field makes that edge vary with depth, which moves any energy that changes the charge. A binding energy is what it takes to remove the passivant, and a reaction energy is negative where passivation gives energy off. An energy at an edge or at mid-gap has the Fermi level there in 4H-SiC, and each defect in its lowest held charge. Atoms keep their numbers in the clean stack, added ones follow those, and z runs across the layers. Each near atom is at its periodic image nearest the defect, so a bond may cross the cell's edge. An IAO charge is an atom's charge in our DFT code's intrinsic atomic orbitals.", "band_edges_eV": {"HSE06": {"4H-SiC": {"valence": 0.0, "conduction": 3.13}, "amorphous SiO₂": {"valence": -2.53, "conduction": 4.94}}, "HISS": {"4H-SiC": {"valence": 0.0, "conduction": 3.67}, "amorphous SiO₂": {"valence": -2.92, "conduction": 5.62}}, "TASK": {"4H-SiC": {"valence": 0.0, "conduction": 2.96}, "amorphous SiO₂": {"valence": -2.37, "conduction": 6.13}}, "r²SCAN": {"4H-SiC": {"valence": 0.0, "conduction": 2.6}, "amorphous SiO₂": {"valence": -2.12, "conduction": 4.24}}, "G₀W₀ from HSE06, in the bulk crystal, on HSE06's scale, with no like correction to the defect's levels": {"known_error": "G₀W₀'s edges aren't shown to be better than the hybrids'. It has no vertex terms or vibrations, its gap of Si is 1.41 eV, or 26% over the 1.12 measured at room temperature, and a start from r²SCAN made seven crystals' gaps 6 to 15% narrower.", "4H-SiC": {"valence": -0.68, "conduction": 3.01}}}, "binding_energy_eV": {"against a free H atom": {"with both in charge +1": {"HSE06": 0.68, "HISS": 0.62, "r²SCAN": 0.85}, "at the valence edge": {"HSE06": 3.32, "HISS": 3.61, "r²SCAN": 2.94}, "at mid-gap": {"HSE06": 1.76, "HISS": 1.78, "r²SCAN": 1.64}, "at the conduction edge": {"HSE06": 2.03, "HISS": 2.18, "r²SCAN": 2.0}}, "against interstitial H, as found at one place 6.8 Å into the 4H-SiC": {"at the conduction edge, where HSE06 gives that the charge −1": {"HSE06": 0.86, "r²SCAN": 0.89}}}, "reaction_energy_at_mid-gap_eV": {"exchanging atoms with H₂ molecules": {"HSE06": 0.51, "HISS": 0.49, "r²SCAN": 0.7}}, "effect on the gap of 4H-SiC": {"bare, it has the charge +1 across the gap, as a fixed charge or an ionised donor; with the passivant, it has a deep level in the gap": ["HSE06", "HISS", "TASK", "r²SCAN"]}, "lowest_held_charges_as_the_Fermi_level_rises_through_that_gap": {"bare": {"HSE06": ["+1"], "HISS": ["+1"], "TASK": ["+1"], "r²SCAN": ["+1"]}, "passivated": {"HSE06": ["+2", "0"], "HISS": ["+2", "0"], "TASK": ["+2", "0"], "r²SCAN": ["+2", "0"]}}, "charge_transition_levels_eV": {"bare": {"+1/−1": {"HSE06": 3.41, "HISS": 3.82, "TASK": 3.1, "r²SCAN": 2.95}}, "passivated": {"+2/+1, which are never the lowest together in HSE06": {"HSE06": 2.64, "HISS": 2.99, "TASK": 2.23, "r²SCAN": 2.09}, "+2/0": {"HSE06": 2.21, "HISS": 2.55, "TASK": 1.9, "r²SCAN": 1.77}, "+1/0, which are never the lowest together in HSE06": {"HSE06": 1.79, "HISS": 2.12, "TASK": 1.57, "r²SCAN": 1.45}}}, "agreement_of_the_functionals": {"spread_of_the_binding_energy_at_mid-gap": "0.14 eV, or 8% of HSE06's binding energy", "all_give_the_reaction_with_the_elements_one_sign": true}, "bare_at_mid-gap_in_HSE06": [{"charge": "+1", "net_spin_moment_mu_B": 0, "atoms": [{"atom": "P252", "bonds_angstrom": {"N152": 1.688, "C120": 1.8, "C132": 1.808, "C142": 1.826}, "bond_angles_degrees": [103.4, 108.6, 109.7, 110.6, 112.0, 112.4], "iao_charge": 1.42}], "new_bonds_angstrom": {"C120–P252": 1.8, "C132–P252": 1.81, "C142–P252": 1.83, "N152–P252": 1.69}, "largest_move_of_a_host_atom_angstrom": {"within 5 Å": 0.09, "beyond": 0.05}, "included_correction_for_periodic_images_eV": 0.06}], "passivated_in_HSE06": [{"charge": "+2", "net_spin_moment_mu_B": 0, "atoms": [{"atom": "P252", "bonds_angstrom": {"N152": 1.7, "C120": 1.793, "C132": 1.802, "C142": 1.832}, "bond_angles_degrees": [103.4, 108.4, 109.8, 111.2, 111.9, 112.1], "iao_charge": 1.42}, {"atom": "H253", "bonds_angstrom": {"N160": 1.03}, "iao_charge": 0.34}], "new_bonds_angstrom": {"C120–P252": 1.79, "C132–P252": 1.8, "C142–P252": 1.83, "N152–P252": 1.7, "N160–H253": 1.03}, "largest_move_of_a_host_atom_angstrom": {"within 5 Å": 0.12, "beyond": 0.05}, "included_correction_for_periodic_images_eV": 0.28, "near_atoms_angstrom": {"N152": [0.72, -0.53, 0.13], "P252": [-0.24, 0.1, -1.13], "C142": [-0.27, 1.93, -1.12], "C132": [-1.94, -0.5, -1.05], "Si159": [2.38, 0.05, 0.33], "Si151": [0.65, -2.34, 0.39], "C120": [0.59, -0.48, -2.61], "O198": [-0.16, 2.42, 1.5], "Si153": [-2.94, 0.14, 0.43], "O222": [-2.35, -0.37, 1.83], "Si155": [-1.21, 2.76, 0.32], "H253": [1.86, 2.17, 1.17], "N160": [2.41, 1.9, 0.34], "O243": [-0.11, -2.7, 1.74], "Si143": [1.48, 2.63, -1.14], "Si127": [2.42, 0.12, -2.65], "Si123": [-1.18, 2.63, -2.68], "O200": [-0.73, -1.1, 3.71], "Si121": [-2.93, 0.12, -2.64], "Si109": [-0.29, 0.13, -4.21]}}, {"charge": "+1", "net_spin_moment_mu_B": 1, "atoms": [{"atom": "P252", "bonds_angstrom": {"C132": 1.793, "C120": 1.801, "C142": 1.806}, "bond_angles_degrees": [113.6, 113.7, 115.2], "iao_charge": 0.95}, {"atom": "H253", "bonds_angstrom": {"N152": 1.014}, "iao_charge": 0.32}], "new_bonds_angstrom": {"C120–P252": 1.8, "C132–P252": 1.79, "C142–P252": 1.81, "N152–H253": 1.01}, "largest_move_of_a_host_atom_angstrom": {"within 5 Å": 0.46, "beyond": 0.13}, "hirshfeld_spins": {"P252": 0.41, "N152": 0.17}, "hyperfine_couplings_MHz": [{"atom": "P252", "isotope": "P-31", "isotropic": 1371.3, "principal_values": [1156.4, 1157.8, 1799.5]}, {"atom": "N152", "isotope": "N-14", "isotropic": 51.8, "principal_values": [42.0, 42.0, 71.5]}, {"atom": "Si121", "isotope": "Si-29", "isotropic": -47.2, "principal_values": [-54.1, -44.2, -43.3]}, {"atom": "H253", "isotope": "H-1", "isotropic": -10.5, "principal_values": [-24.8, -14.3, 7.6]}], "localised_orbitals": [{"eV": 0.82, "spin": "up", "filling": 1.0, "share_on_the_near_atoms": 0.83, "largest_shares": {"P252": 0.35, "N152": 0.15, "C142": 0.07, "C132": 0.06}}, {"eV": 2.5, "spin": "down", "filling": 0.0, "share_on_the_near_atoms": 0.78, "largest_shares": {"P252": 0.34, "N152": 0.12, "C142": 0.05, "C132": 0.05}}], "included_correction_for_periodic_images_eV": 0.06}, {"charge": "0", "net_spin_moment_mu_B": 0, "atoms": [{"atom": "P252", "bonds_angstrom": {"C132": 1.847, "C142": 1.853, "C120": 1.858}, "bond_angles_degrees": [108.7, 109.9, 111.2], "iao_charge": 0.54}, {"atom": "H253", "bonds_angstrom": {"N152": 1.006}, "iao_charge": 0.3}], "new_bonds_angstrom": {"C120–P252": 1.86, "C132–P252": 1.85, "C142–P252": 1.85, "N152–H253": 1.01}, "largest_move_of_a_host_atom_angstrom": {"within 5 Å": 0.96, "beyond": 0.22}, "localised_orbitals": [{"eV": 1.08, "spin": "both", "filling": 1.0, "share_on_the_near_atoms": 0.86, "largest_shares": {"P252": 0.36, "N152": 0.14, "C142": 0.07, "C120": 0.07}}], "included_correction_for_periodic_images_eV": 0.0}], "hydrogen's_vibrations_in_r²SCAN": {"charge": "+2", "stretches_with_only_that_bond's_atoms_moving_per_cm": [{"bond": "N160–H253", "length_angstrom": 1.031, "with_H": {"harmonic": 3298, "anharmonic_fundamental": 3137}, "with_D": {"harmonic": 2410, "anharmonic_fundamental": 2323}}], "harmonic_modes_of_its_H_with_all_other_atoms_held_per_cm": [962, 1100, 3198], "their_zero_point_energy_eV": {"H": 0.326, "D": 0.231}}, "higher_forms_with_the_passivant": {"charge +2": {"r²SCAN": [{"eV_higher": 0.5, "net_spin_moment_mu_B": 0, "new_bonds_angstrom": {"C120–P252": 1.78, "C132–P252": 1.79, "C142–P252": 1.8, "N152–P252": 1.82, "N152–H253": 1.03}}, {"eV_higher": 1.16, "net_spin_moment_mu_B": 0, "new_bonds_angstrom": {"C120–P252": 1.8, "C132–P252": 1.82, "C142–P252": 1.82, "N152–P252": 1.7, "O222–H253": 1.0}}, {"eV_higher": 2.2, "net_spin_moment_mu_B": 0, "new_bonds_angstrom": {"C120–P252": 1.76, "C132–P252": 1.81, "C142–P252": 1.81, "C142–H253": 1.09, "N152–P252": 1.69, "Si155–H253": 1.82}, "broken_bonds_angstrom": {"C142–Si155": 2.74}}]}, "charge +1": {"r²SCAN": [{"eV_higher": 0.69, "net_spin_moment_mu_B": 1, "new_bonds_angstrom": {"C120–P252": 1.8, "C132–P252": 1.81, "C142–P252": 1.81, "N152–P252": 1.68, "N152–H253": 1.02}, "broken_bonds_angstrom": {"Si151–N152": 2.78}}, {"eV_higher": 0.86, "net_spin_moment_mu_B": 1, "new_bonds_angstrom": {"C120–P252": 1.79, "C132–P252": 1.79, "C132–H253": 1.08, "C142–P252": 1.83, "N152–P252": 1.69}, "broken_bonds_angstrom": {"C132–Si153": 3.29}}, {"eV_higher": 0.95, "net_spin_moment_mu_B": 1, "new_bonds_angstrom": {"C120–P252": 1.81, "C132–P252": 1.81, "C142–P252": 1.83, "N152–P252": 1.7}}, {"eV_higher": 1.08, "net_spin_moment_mu_B": 1, "new_bonds_angstrom": {"C120–P252": 1.79, "C132–P252": 1.8, "C142–P252": 1.82, "N152–P252": 1.71, "N152–H253": 1.02}, "broken_bonds_angstrom": {"N152–Si159": 2.61}}, {"eV_higher": 1.38, "net_spin_moment_mu_B": 1, "new_bonds_angstrom": {"C120–P252": 1.76, "C132–P252": 1.78, "C142–H253": 1.16, "N152–P252": 1.66, "P252–H253": 1.59}}]}, "charge 0": {"HSE06": [{"eV_higher": 0.08, "net_spin_moment_mu_B": 0, "new_bonds_angstrom": {"C120–P252": 2.05, "C132–P252": 1.83, "C142–P252": 1.85, "N152–P252": 1.74, "P252–H253": 1.46}}], "r²SCAN": [{"eV_higher": 0.08, "net_spin_moment_mu_B": 0, "new_bonds_angstrom": {"C120–P252": 2.08, "C132–P252": 1.84, "C142–P252": 1.86, "N152–P252": 1.75, "P252–H253": 1.45}}, {"eV_higher": 0.2, "net_spin_moment_mu_B": 0, "new_bonds_angstrom": {"C120–P252": 1.8, "C132–P252": 1.8, "C142–P252": 1.81, "N152–H253": 1.01}}, {"eV_higher": 1.54, "net_spin_moment_mu_B": 0, "new_bonds_angstrom": {"C120–P252": 1.8, "C132–P252": 1.82, "C142–H253": 1.22, "N152–P252": 1.69, "P252–H253": 1.58}}]}}, "run_times": ["r²SCAN relaxation in our DFT code, 28 runs (251 to 252 atoms): 35 to 207 s each on 16 vCPUs (AMD EPYC, Intel Xeon).", "search of the defect's forms with the learned potential PET-MAD, 6 runs (251 to 252 atoms): 324 to 793 s each on 16 vCPUs (AMD EPYC, Intel Xeon).", "r²SCAN single point with a search for lower states in our DFT code, 5 runs (251 to 252 atoms): 76 to 147 s each on 16 vCPUs (AMD EPYC).", "r²SCAN rough single points on the proposed forms in our DFT code, 18 runs (251 to 252 atoms): 40 to 202 s each on 16 vCPUs (AMD EPYC, AMD EPYC 9755, Intel Xeon, Intel Xeon 6975P-C).", "r²SCAN relaxation in our DFT code, 43 runs (251 to 252 atoms): 10 to 25 s each on one H100.", "relaxations with a learned potential, and not DFT, 17 runs (251 to 252 atoms): 4 to 14 s each on one shared H100.", "r²SCAN single point with a search for lower states in our DFT code, 5 runs (251 to 252 atoms): 11 to 18 s each on one H100.", "HSE06 relaxation in our DFT code (251 atoms): 246 s on 16 vCPUs (AMD EPYC).", "HSE06 single point with a search for lower states in our DFT code, 4 runs (251 to 252 atoms): 25 to 33 s each on one H200.", "HSE06 relaxation in our DFT code, 10 runs (251 to 252 atoms): 12 to 32 s each on one H100.", "HSE06 single point with a search for lower states in our DFT code, 5 runs (251 to 252 atoms): 27 to 33 s each on one H100.", "HISS single point with a search for lower states in our DFT code, 5 runs (251 to 252 atoms): 42 to 43 s each on one H100.", "HISS single point with a search for lower states in our DFT code (251 atoms): 45 s on one H200.", "TASK single point with a search for lower states in our DFT code, 5 runs (251 to 252 atoms): 10 to 13 s each on one H100.", "TASK single point with a search for lower states in our DFT code (251 atoms): 71 s on 16 vCPUs (AMD EPYC).", "r²SCAN displacements of hydrogen in our DFT code (252 atoms): 771 s on 16 vCPUs (Intel Xeon Platinum 8124M).", "HSE06 relaxation in our DFT code, 4 runs (252 atoms): 14 to 22 s each on one H200."]}